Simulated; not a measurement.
{"formula": "BiInO3", "space_group": "Pnma", "property": "band gap under pressure", "method": {"name": "r²SCAN, from cells of slightly less and more volume with the shape and atoms relaxed, at 0 K", "program": "dft", "known_error": "In our tests of r²SCAN on nine mostly stiff crystals without moments, the gap's dE/d ln V was on average 1.0 eV from the measured one and its dE/dP 7 meV per GPa, though a soft crystal's error per GPa can be many times that."}, "notes": ["The slopes leave out spin–orbit coupling, which can change them.", "The remaining notes are on the crystal's structure and ground state.", "A real form can lie above another if it is made at high pressure or temperature. DFT can also misrank two forms, as r²SCAN puts rutile above anatase, and hcp Co above bcc.", "With spin–orbit coupling a gap in r²SCAN is usually too narrow, so it needn't be nearer the real one than the gap without."], "structure": {"cell": {"a": 6.039, "b": 8.125, "c": 5.6}, "sites": [["Bi", "4c", 0.0409, 0.25, 0.4882], ["In", "4a", 0, 0, 0], ["O", "4c", 0.4548, 0.25, 0.6327], ["O", "8d", 0.1841, 0.5575, 0.67]], "relaxed_in": "r²SCAN", "starting_structure": "a calculated one from the Materials Project"}, "values": {"gap_slope_with_pressure_meV_per_GPa": 30.6, "gap_slope_with_log_volume_eV": -4.54, "least_direct_gap_slope_with_log_volume_eV": -4.79, "hydrostatic_bulk_modulus_GPa": 148}, "ground_state": {"method": "r²SCAN", "program": "dft", "energy_above_hull_meV_per_atom": 36, "band_gap_eV": 3.0, "band_gap_with_spin_orbit_eV": 2.72, "magnetic_order": "none"}, "notes_on_the_results": {"notes": ["With 2% less and more volume (steps of 0.02 in ln V), and the shape and atoms relaxed, the pressure changes by +3.11 and −2.81 GPa, which is a bulk modulus of 148 GPa. Each 1% of volume changes a by 0.28%, b by 0.39% and c by 0.33%.", "The r²SCAN gap changes by +89 meV when squeezed and by −92 meV when stretched, so dE/d ln V is −4.54 eV and dE/dP is 30.6 meV per GPa.", "The least direct gap changes by +94 meV when squeezed and by −97 meV when stretched, so its dE/d ln V is −4.79 eV and its dE/dP is 32.4 meV per GPa.", "The remaining notes are on the crystal's structure and ground state.", "Another structure of this formula, one from the Materials Project in space group Pna2_1, lies 8 meV per atom below the crystal.", "Without spin–orbit coupling, a wide gap in r²SCAN of an oxide of Bi is typically within about 10% of the measured edge of absorption."]}, "run_times": {"this_property": ["r²SCAN relaxation in a fixed cell, 6 runs (20 atoms, 144 k-points): from 20 s (3 steps) to 84 s (6 steps) on 16 vCPUs, summing to 4.2 min.", "r²SCAN single point with band energies, 3 runs (20 atoms, 36 k-points, bands at 51 k-points): 10 to 11 s each on 16 vCPUs, summing to 31 s.", "Together these used 76 vCPU-minutes."]}}